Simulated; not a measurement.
{"formula": "SnS", "space_group": "Pnma", "property": "the electronic and static permittivities, Born charges and optical vibrations at Γ", "method": {"name": "the dielectric response, starting from the crystal as relaxed in B3LYP", "program": "our DFT code", "run_in": "B3LYP", "by_quantity": ["birefringence: B3LYP, of the electrons alone, at long wavelengths; in size", "refractive index: B3LYP, of the electrons alone, at long wavelengths"], "in_general": "Perturbation theory gives the electronic permittivity and, except in most magnets, the Born charges. Where it can't take the ground state's functional, another stands in. Harmonic vibrations give the ions' part. Against measurements, r²SCAN's electronic permittivity was typically 5% off (HSE06's 2%), at worst 31% high or 66% low, and the top frequency 3%. Across 120 crystals, r²SCAN's static permittivity was typically 4% off below 20, and 21% above. Our DFT code gives the electrons' response and force constants. A repeat uses VASP. Our own scripts take slopes where runs give only forces or Berry phases, impose symmetry and sum rules, find the modes, and apply Gonze and Lee's formulas.", "caveats": ["Our DFT code calculated the response to a field and the vibrations at Γ by perturbation theory in B3LYP, for the relaxed crystal. The force constants come from a coarser k-mesh than usual, and are corrected by the change that r²SCAN shows between the two. The field's k-mesh was a little too coarse. So the response is corrected by two thirds of the change that r²SCAN shows from that mesh to a converged one, since HSE06's electronic permittivity changed by about that share in our tests."]}, "caution": "Some of these results are doubtful; see the notes after them.", "values": {"electronic_permittivity": 6.8, "static_permittivity": 12.6, "refractive_index": 2.607, "birefringence": 0.326, "lowest_optical_vibration_at_Γ_in_cm⁻¹": 19, "highest_vibration_at_Γ_without_the_longitudinal_shift_in_cm⁻¹": 305, "highest_vibration_at_Γ_with_the_longitudinal_shift_in_cm⁻¹": 305}, "structure": {"cell": {"a": 12.592, "b": 3.986, "c": 4.891}, "sites": [["Sn", "4c", 0.1346, 0.25, 0.1634], ["S", "4c", 0.3362, 0.25, 0.0151]], "relaxed_in": "B3LYP", "starting_structure": "a measured one from the Crystallography Open Database"}, "notes_on_the_results": {"notes": ["Our DFT code calculated the response to a field and the vibrations at Γ by perturbation theory in B3LYP, for the relaxed crystal. The force constants come from a coarser k-mesh than usual, and are corrected by the change that r²SCAN shows between the two. The field's k-mesh was a little too coarse. So the response is corrected by two thirds of the change that r²SCAN shows from that mesh to a converged one, since HSE06's electronic permittivity changed by about that share in our tests. Uncorrected, its mean is 6.70.", "Electronic permittivity ε∞, with the ions held: 5.91 along a, 7.60 along b and 6.88 along c, with a mean of 6.80. Well below the gap and above the vibrations, the mean gives a refractive index of 2.607, and the birefringence is 0.326. Light that passes straight through the layers has indices of 2.622 and 2.757, which differ by 0.135.", "Born charges in e, as means over directions: Sn +2.50 (principal values +1.84, +2.65 and +3.01), S −2.50 (principal values −3.16, −3.01 and −1.33).", "Static permittivity, with the ions free and the cell held: 8.17 along a, 16.7 along b and 12.8 along c, with a mean of 12.6. For a field straight across the layers it is 8.17. Of the 5.77 that the ions add to the mean, 3.04 comes from the vibration at 178 cm⁻¹ (kinetic energy 79% S and 21% Sn), 1.25 from that at 233 cm⁻¹ (87% S and 13% Sn) and 0.66 from that at 84 cm⁻¹ (78% Sn and 22% S). The polar vibrations' mean frequency, weighted by what each adds and taken over inverse squares, is 159 cm⁻¹.", "Optical vibrations at Γ, without the longitudinal shift, run from 19 to 305 cm⁻¹, and number 21. The lowest one's kinetic energy is 79% Sn and 21% S, and the highest one's 82% S and 18% Sn. With the field that a long polar wave brings, the polar vibrations reach 304 cm⁻¹ at most, so the highest frequency is still the 305 of one that isn't polar.", "The lowest frequency is too near zero to tell whether the crystal would distort, since for such a vibration a real one under 20 cm⁻¹ can't be told from an imaginary one."], "on_the_method": {"caveats": ["The lowest frequency is too near zero to tell whether the crystal would distort, since for such a vibration a real one under 20 cm⁻¹ can't be told from an imaginary one.", "Its layers, chains or molecules are all but unbound in this functional, so its volume probably depends on where the relaxation stopped."]}}, "run_times": {"this_calculation": ["Our DFT code, B3LYP DFPT Γ-point phonons with their ground state (8 atoms, 36 k-points): 14 min on 32 vCPUs (Intel Xeon).", "Our DFT code, r²SCAN DFPT Γ-point phonons with their ground state, 2 runs (8 atoms): 51 s (36 k-points) and 78 s (72 k-points) on 16 vCPUs (AMD EPYC).", "Our DFT code, B3LYP single point (8 atoms, 18 k-points): 31 s on 16 vCPUs (AMD EPYC).", "Our DFT code, B3LYP DFPT permittivity and Born charges with their ground state (8 atoms, 18 k-points): 7.5 min on 16 vCPUs (AMD EPYC).", "Our DFT code, B3LYP DFPT permittivity and Born charges with their ground state (8 atoms, 72 k-points): 13 min on 32 vCPUs (Intel Xeon).", "Our DFT code, r²SCAN DFPT permittivity and Born charges with their ground state (8 atoms, 18 k-points): 70 s on 4 vCPUs (Intel Xeon).", "Our DFT code, r²SCAN DFPT permittivity and Born charges with their ground state, 2 runs (8 atoms, 72 k-points): 41 s and 88 s (144-point k-mesh for the field's response in a reduced basis) on 16 vCPUs (AMD EPYC).", "Together these used 18 vCPU-hours."]}}